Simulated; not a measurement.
{"film": "amorphous silicon oxycarbide with 9% C and no H", "gas": "NH₃", "bond": "Si–C", "reaction": "Si–C + NH₃ → Si–NH₂ + H–C", "method": "Plane-wave PAW DFT in VASP 6.6.1, at Γ, in fixed periodic cells with one molecule and no spin. The learned potential PET-MAD, with D3(BJ), proposed paths from each bond's roomiest sides, chose the bonds that DFT repeats, and chose the optimiser's steps. r²SCAN+rVV10 converged every minimum and saddle on its own forces at 400 eV, and relaxed down both sides of each saddle. Vibrations, and the energies that an outcome or a doubt quotes, are also at those settings. The other energies are single points at those structures, at 600 eV and with harder PAW datasets for most non-metals, in r²SCAN+rVV10, r²SCAN, rev-vdW-DF2 and PBE0-D3(BJ), of which the last three may prefer other structures. The top and the products were also tried as a triplet and with opposed spins, in r²SCAN+rVV10.", "cells": "The film is modelled by 5 periodic cells, with no surface, which were chosen from 12 for a low energy and a wide gap. Each was built from chosen groups, with no dangling bond, by Wooten, Winer and Weaire's bond switching on our own rough springs, at a chosen 2.3 g/cm³, so its chemistry is assumed, and a deposited film has more defects. The learned potential PET-MAD-S 1.6 then relaxed each, with or without a brief anneal, and kept whichever of 50 or more local disturbances lowered it, and r²SCAN+rVV10 relaxed it to zero stress. This record uses 3 of them, with their atoms relaxed again in VASP.", "atoms_in_a_cell": {"Si": 42, "C": 10, "O": 64}, "check_against_measurements": "These reactions missed our check against the literature, which is thin, and covers only H₂O and H₂ at Si–O, Ge–O, Si–Si and Si–N. With zero-point energies, r²SCAN+rVV10's lowest energies of reaction were 0.5 to 1.6 eV under four measured enthalpies, in silica, a sodium silicate and amorphous silicon, with one sign right. That mean error of 1.1 eV, or 530% of their size, misses both our first mark of 35% and the looser 0.3 eV that replaced it. Looking afterwards, we found each measured value between our lowest and typical ones, so these quickly made cells' most strained bonds are probably weaker than those that such measurements see. Only two of three measured orders were right, as H₂ came out harder to free from silicon than from its nitride. Two barriers met their mark of 25% on average, which says little: H₂'s release from silicon was 36% too high, and SiO₂'s typical barrier for H₂O matched a value that a model only extrapolates from the growth of cracks.", "known_errors": "In 14 such reactions of small molecules, all four functionals put the top too low against CCSD(T), by 0.16 to 0.23 eV on average (12 to 18%). So their agreement doesn't bound the error, and a rate may be 10³ to 10⁴ times too high at 25 °C, though tunnelling would raise the true one. Their energies of reaction were 0.03 to 0.05 eV off (4 to 8%). At 26 bonds in films, none of them a sulphide or selenide, our second DFT code agreed in r²SCAN+rVV10 to about 0.01 eV (1 to 2%). So did a 2×2×2 mesh, but for In₂O₃ and silicon's Si–Si, where it was 0.05 to 0.08 eV higher (3 to 13%). The search can miss the molecule's lowest pose near a bond, which leaves a barrier too low. The rest is by the learned potential. In a cell twice as wide, tops moved by 0.05 eV on average (3%) and products by 0.08 eV (13%), mostly down. The choice of random bonds leaves a typical value unsure by about 0.2 eV (11% of a top, and 27% of an energy of reaction), and a lowest value depends on these cells' few most strained bonds. In eight cases of silicon's compounds with no metal, a search with twice the effort moved no lowest or median top or energy of reaction by over 0.07 eV (7% of their mean size).", "definitions": "The molecule H–Y splits across one of the film's bonds M–X, to give M–Y and X–H. Here M is Si, X is C, and Y is the molecule's N. Energies over the free gas include the strain of making room in a cell of fixed volume, which a surface would spare, and which can outweigh the bonds' own energies in a dense film or for a large molecule. The molecule reacts alone, inside the film. A second molecule, a surface, a charge or a radical can lower the barrier greatly. Other reactions, as where H goes to an atom that isn't bonded to M, weren't searched, and may be easier or end lower. These products too may lie lower once they have moved further apart. The top is the path's highest saddle, and the barrier counts from the lowest minimum found before it, which is usually the intact molecule near the bond or bound to M. Its way through the film to that minimum isn't included, and may be the slower step. The potential also proposed other forms of the molecule and of the products near the path's two ends, and the ways between those and the path weren't followed. The energy of reaction is that of the products' lowest form found. Where the film relaxed lower once the gas was taken away, energies count from that. Rates are for one bond, by harmonic transition-state theory, with no tunnelling or back reaction. Only the molecule, M, X and X's own H vibrate, none more softly than 60 cm⁻¹. A prefactor goes with the barrier as given, and so holds the zero-point term. The rate at 1 bar is the rate once there times the chance that a molecule is there, in equilibrium with an ideal gas, and free energies have each gas at 1 bar. The film needn't last at these temperatures.", "search": "The cells have 120 such bonds. The potential searched 24 at random, and 24 more whose tops or products were their cell's lowest in a quicker look at the rest. At the random ones it found a saddle at 19, no path at 3 and other bonds reacting too or instead at 2. Those counts aren't DFT's.", "summary_eV": {"the lowest top over the free gas": {"r²SCAN+rVV10": 0.21, "r²SCAN": 0.45, "rev-vdW-DF2": 0.44, "PBE0-D3(BJ)": 0.19}, "the barrier at the bond with the lowest top": {"r²SCAN+rVV10": 0.97, "r²SCAN": 0.96, "rev-vdW-DF2": 1.11, "PBE0-D3(BJ)": 0.93}, "the lowest energy of reaction": {"r²SCAN+rVV10": -2.02, "r²SCAN": -1.82, "rev-vdW-DF2": -1.63, "PBE0-D3(BJ)": -2.03}, "a typical top over the free gas": {"r²SCAN+rVV10": 3.22, "r²SCAN": 3.5, "rev-vdW-DF2": 3.3, "PBE0-D3(BJ)": 3.18, "note": "It's over 3 bonds."}, "a typical barrier": {"r²SCAN+rVV10": 2.61, "r²SCAN": 2.6, "rev-vdW-DF2": 2.62, "PBE0-D3(BJ)": 2.57, "note": "It's over 3 bonds."}, "a typical energy of reaction": {"r²SCAN+rVV10": 0.94, "r²SCAN": 1.2, "rev-vdW-DF2": 1.05, "PBE0-D3(BJ)": 0.93, "note": "It's over 3 bonds."}}, "methods_agree_on": {"the sign of the lowest energy of reaction": true, "the sign of a typical energy of reaction": true, "the order of the bonds' tops": false, "the order of their energies of reaction": true}, "bonds": [{"cell": 1, "atoms_M_and_X": [6, 43], "chosen_for": "being typical", "outcome": "The path has one saddle. The barrier counts from another minimum of the molecule's, which lies 0.30 eV under the path's start. The molecule rests on another atom than M, and the barrier includes its move from there, where it may split more easily.", "over_the_free_gas_and_the_bare_film_eV": {"before the top": {"r²SCAN+rVV10": -0.02, "r²SCAN": 0.27, "rev-vdW-DF2": 0.09, "PBE0-D3(BJ)": -0.02}, "top": {"r²SCAN+rVV10": 2.83, "r²SCAN": 3.13, "rev-vdW-DF2": 2.89, "PBE0-D3(BJ)": 2.82}, "products": {"r²SCAN+rVV10": 1.63, "r²SCAN": 1.93, "rev-vdW-DF2": 1.77, "PBE0-D3(BJ)": 1.66}}, "barrier_eV": {"r²SCAN+rVV10": 2.85, "r²SCAN": 2.86, "rev-vdW-DF2": 2.8, "PBE0-D3(BJ)": 2.84}, "r²SCAN+rVV10": {"zero-point_energies_to_add_eV": {"before the top": 0.19, "top": 0.08, "products": 0.13}, "top's_imaginary_wavenumber_with_the_rest_of_the_film_held_per_cm": 411, "bare_film": {"M's_neighbours_Å": "O 1.62, O 1.63, O 1.64, C 1.89", "X's_neighbours_Å": "Si 1.87, Si 1.89, Si 1.92, Si 1.94", "angles_at_X_from_M_degrees": [107, 114, 117], "distances_Å": {"M–X": 1.89}, "Bader_charges": {"M": 3.14, "X": -2.74}, "gap_at_Γ_eV": {"r²SCAN+rVV10": 5.45, "PBE0-D3(BJ)": 7.16}}, "before the top": {"distances_Å": {"M–X": 1.87, "M–Y": 3.08, "Y–H": 1.02, "X–H": 3.3}, "Bader_charges": {"M": 3.14, "X": -2.72, "Y": -1.39, "H": 0.5}, "Y's_neighbours_Å": "H 1.02, H 1.02, H 1.02, Si 2.00", "other_bonds_changed": {"made": {"Si–N(Y)": 1}}, "gap_at_Γ_eV": {"r²SCAN+rVV10": 5.32, "PBE0-D3(BJ)": 7.04}}, "top": {"distances_Å": {"M–X": 2.92, "M–Y": 1.83, "Y–H": 1.11, "X–H": 1.6}, "Bader_charges": {"M": 3.21, "X": -2.64, "Y": -1.56, "H": 0.45}, "gap_at_Γ_eV": {"r²SCAN+rVV10": 3.89, "PBE0-D3(BJ)": 5.53}}, "products": {"distances_Å": {"M–X": 3.12, "M–Y": 1.7, "Y–H": 2.2, "X–H": 1.07}, "Bader_charges": {"M": 3.2, "X": -2.15, "Y": -1.66, "H": 0.04}, "Y's_neighbours_Å": "H 1.01, H 1.01, Si 1.70", "gap_at_Γ_eV": {"r²SCAN+rVV10": 4.78, "PBE0-D3(BJ)": 6.61}}, "atoms_about_M_at_the_top_Å": "Si(M) 0.00 0.00 0.00; O -0.63 0.32 -1.45; O -0.14 -1.62 0.16; O 1.48 0.34 0.61; N(Y) -0.71 1.50 0.77; H(H) -1.20 0.81 1.50; H -1.46 1.95 0.26; H -0.10 2.21 1.20; Si 1.72 0.88 2.12; C(X) -1.90 -0.46 2.17; O 2.30 -0.26 -1.89; O 0.74 0.07 3.08; Si -0.64 -0.74 3.45; O -2.05 2.68 -1.39; O 1.35 2.45 2.47; O -1.84 -3.09 1.43; O -3.32 1.73 1.31; Si -2.93 -1.94 1.89; Si -2.82 1.02 2.67; O -1.87 2.08 3.50; O -1.11 -0.06 4.85; O -3.69 -1.95 3.39; O -4.11 0.77 3.60", "rates": {"25 °C": {"log10_prefactor_per_s": 14.7, "log10_rate_once_there_per_s": -33.5, "log10_rate_at_1_bar_per_s": -44.3, "its_range_over_the_methods": [-49.4, -44.2], "free_energy_of_reaction_eV": 2.23}, "400 °C": {"log10_prefactor_per_s": 13.7, "log10_rate_once_there_per_s": -7.6, "log10_rate_at_1_bar_per_s": -17.3, "its_range_over_the_methods": [-19.6, -17.3], "free_energy_of_reaction_eV": 2.88}, "900 °C": {"log10_prefactor_per_s": 13.5, "log10_rate_once_there_per_s": 1.2, "log10_rate_at_1_bar_per_s": -8.0, "its_range_over_the_methods": [-9.3, -8.0], "free_energy_of_reaction_eV": 3.7}}}}, {"cell": 1, "atoms_M_and_X": [24, 43], "chosen_for": "a low top", "outcome": "The path has one saddle.", "over_the_free_gas_and_the_bare_film_eV": {"before the top": {"r²SCAN+rVV10": -0.75, "r²SCAN": -0.51, "rev-vdW-DF2": -0.67, "PBE0-D3(BJ)": -0.74}, "top": {"r²SCAN+rVV10": 0.21, "r²SCAN": 0.45, "rev-vdW-DF2": 0.44, "PBE0-D3(BJ)": 0.19}, "products": {"r²SCAN+rVV10": -0.75, "r²SCAN": -0.54, "rev-vdW-DF2": -0.44, "PBE0-D3(BJ)": -0.77}}, "barrier_eV": {"r²SCAN+rVV10": 0.97, "r²SCAN": 0.96, "rev-vdW-DF2": 1.11, "PBE0-D3(BJ)": 0.93}, "r²SCAN+rVV10": {"zero-point_energies_to_add_eV": {"before the top": 0.14, "top": 0.06, "products": 0.11}, "top's_imaginary_wavenumber_with_the_rest_of_the_film_held_per_cm": 321, "bare_film": {"M's_neighbours_Å": "O 1.64, O 1.65, O 1.70, C 1.94", "X's_neighbours_Å": "Si 1.87, Si 1.89, Si 1.92, Si 1.94", "angles_at_X_from_M_degrees": [106, 110, 114], "distances_Å": {"M–X": 1.94}, "Bader_charges": {"M": 3.09, "X": -2.74}, "gap_at_Γ_eV": {"r²SCAN+rVV10": 5.45, "PBE0-D3(BJ)": 7.16}}, "before the top": {"distances_Å": {"M–X": 2.02, "M–Y": 2.12, "Y–H": 1.02, "X–H": 3.35}, "Bader_charges": {"M": 3.08, "X": -2.71, "Y": -1.31, "H": 0.47}, "Y's_neighbours_Å": "H 1.02, H 1.02, H 1.02, Si 2.12", "gap_at_Γ_eV": {"r²SCAN+rVV10": 5.5, "PBE0-D3(BJ)": 7.25}}, "top": {"distances_Å": {"M–X": 3.25, "M–Y": 1.78, "Y–H": 1.17, "X–H": 1.58}, "Bader_charges": {"M": 3.22, "X": -2.68, "Y": -1.52, "H": 0.44}, "gap_at_Γ_eV": {"r²SCAN+rVV10": 4.08, "PBE0-D3(BJ)": 5.71}}, "products": {"distances_Å": {"M–X": 3.28, "M–Y": 1.69, "Y–H": 2.53, "X–H": 1.09}, "Bader_charges": {"M": 3.21, "X": -2.18, "Y": -1.65, "H": 0.06}, "Y's_neighbours_Å": "H 1.01, H 1.01, Si 1.69", "gap_at_Γ_eV": {"r²SCAN+rVV10": 5.14, "PBE0-D3(BJ)": 6.98}}, "atoms_about_M_at_the_top_Å": "Si(M) 0.00 0.00 0.00; O 1.36 -0.86 -0.08; O -0.26 0.53 1.51; O -1.49 -0.39 -0.56; N(Y) 0.31 1.34 -1.14; H(H) 0.99 1.93 -0.39; H 0.87 1.09 -1.95; H -0.49 1.88 -1.48; Si -2.78 -0.15 0.43; C(X) 2.03 2.45 0.67; O 3.16 0.69 -1.11; O -0.50 3.07 1.96; Si 3.06 2.32 -0.79; Si 0.84 3.66 1.22; Si 2.89 1.88 2.16; O 0.21 4.35 -0.11; O 2.48 2.99 -2.17; O 2.09 2.44 3.46; O 4.56 2.90 -0.48; O 1.37 4.72 2.36; O 4.37 2.61 2.18", "rates": {"25 °C": {"log10_prefactor_per_s": 13.8, "log10_rate_once_there_per_s": -2.6, "log10_rate_at_1_bar_per_s": -2.6, "its_range_over_the_methods": [-5.0, -1.9], "free_energy_of_reaction_eV": -0.18}, "400 °C": {"log10_prefactor_per_s": 12.9, "log10_rate_once_there_per_s": 5.6, "log10_rate_at_1_bar_per_s": 2.4, "its_range_over_the_methods": [0.6, 2.6], "free_energy_of_reaction_eV": 0.44}, "900 °C": {"log10_prefactor_per_s": 12.6, "log10_rate_once_there_per_s": 8.4, "log10_rate_at_1_bar_per_s": 3.3, "its_range_over_the_methods": [2.3, 3.4], "free_energy_of_reaction_eV": 1.23}}}}, {"cell": 2, "atoms_M_and_X": [13, 51], "chosen_for": "being typical", "outcome": "The path has one saddle. The barrier counts from another minimum of the molecule's, which lies 0.92 eV under the path's start. The molecule rests on another atom than M, and the barrier includes its move from there, where it may split more easily. The products' lowest form is 2.12 eV under the path's own end.", "over_the_free_gas_and_the_bare_film_eV": {"before the top": {"r²SCAN+rVV10": 0.45, "r²SCAN": 0.73, "rev-vdW-DF2": 0.56, "PBE0-D3(BJ)": 0.47}, "top": {"r²SCAN+rVV10": 3.49, "r²SCAN": 3.77, "rev-vdW-DF2": 3.61, "PBE0-D3(BJ)": 3.47}, "products": {"r²SCAN+rVV10": 0.87, "r²SCAN": 1.14, "rev-vdW-DF2": 1.0, "PBE0-D3(BJ)": 0.83}}, "barrier_eV": {"r²SCAN+rVV10": 3.04, "r²SCAN": 3.04, "rev-vdW-DF2": 3.05, "PBE0-D3(BJ)": 3.0}, "r²SCAN+rVV10": {"zero-point_energies_to_add_eV": {"before the top": 0.18, "top": 0.01, "products": 0.17}, "top's_imaginary_wavenumber_with_the_rest_of_the_film_held_per_cm": 895, "bare_film": {"M's_neighbours_Å": "O 1.60, O 1.64, C 1.87, C 1.89", "X's_neighbours_Å": "Si 1.89, Si 1.96, Si 1.96, Si 1.97", "angles_at_X_from_M_degrees": [84, 103, 112], "distances_Å": {"M–X": 1.89}, "Bader_charges": {"M": 3.01, "X": -2.68}, "gap_at_Γ_eV": {"r²SCAN+rVV10": 5.29, "PBE0-D3(BJ)": 6.84}}, "before the top": {"distances_Å": {"M–X": 1.88, "M–Y": 3.62, "Y–H": 1.02, "X–H": 4.82}, "Bader_charges": {"M": 3.01, "X": -2.69, "Y": -1.33, "H": 0.44}, "Y's_neighbours_Å": "H 1.01, H 1.02, H 1.02, Si 2.13", "other_bonds_changed": {"made": {"Si–N(Y)": 1}}, "gap_at_Γ_eV": {"r²SCAN+rVV10": 5.27, "PBE0-D3(BJ)": 6.84}}, "top": {"distances_Å": {"M–X": 2.92, "M–Y": 1.74, "Y–H": 1.28, "X–H": 1.31}, "Bader_charges": {"M": 3.07, "X": -2.46, "Y": -1.67, "H": 0.32}, "gap_at_Γ_eV": {"r²SCAN+rVV10": 3.83, "PBE0-D3(BJ)": 5.34}}, "products": {"distances_Å": {"M–X": 2.98, "M–Y": 1.75, "Y–H": 3.52, "X–H": 1.11}, "Bader_charges": {"M": 3.08, "X": -2.02, "Y": -1.76, "H": 0.07}, "Y's_neighbours_Å": "H 1.02, H 1.03, Si 1.75, Si 1.96", "other_bonds_changed": {"made": {"Si–N(Y)": 1}}, "gap_at_Γ_eV": {"r²SCAN+rVV10": 5.09, "PBE0-D3(BJ)": 6.67}}, "atoms_about_M_at_the_top_Å": "Si(M) 0.00 0.00 0.00; O -1.10 0.93 0.65; O 0.60 0.78 -1.24; N(Y) -0.98 -1.00 -1.03; C 1.39 -0.52 1.18; H(H) -0.85 -1.89 -0.13; H -1.91 -0.60 -1.19; H -0.59 -1.12 -1.97; Si 1.80 1.77 -0.90; Si 2.61 -0.98 -0.23; Si -2.32 0.49 1.55; C(X) -0.56 -2.74 0.83; Si 0.70 -2.15 2.01; Si 0.46 -3.34 -0.72; O -0.01 -0.99 -3.49; Si -2.42 -2.59 0.81; O -3.42 -0.81 -1.91; O -0.61 -3.66 -1.92; O 1.90 -3.26 1.89; O -2.88 -3.35 -0.57; O 1.33 -4.67 -0.43; O -3.23 -3.32 2.02", "rates": {"25 °C": {"log10_prefactor_per_s": 15.6, "log10_rate_once_there_per_s": -35.8, "log10_rate_at_1_bar_per_s": -54.5, "its_range_over_the_methods": [-59.1, -54.0], "free_energy_of_reaction_eV": 1.52}, "400 °C": {"log10_prefactor_per_s": 14.1, "log10_rate_once_there_per_s": -8.7, "log10_rate_at_1_bar_per_s": -21.8, "its_range_over_the_methods": [-23.8, -21.6], "free_energy_of_reaction_eV": 2.23}, "900 °C": {"log10_prefactor_per_s": 13.6, "log10_rate_once_there_per_s": 0.6, "log10_rate_at_1_bar_per_s": -10.5, "its_range_over_the_methods": [-11.6, -10.4], "free_energy_of_reaction_eV": 3.14}}}}, {"cell": 2, "atoms_M_and_X": [30, 50], "chosen_for": "being typical", "outcome": "The path has one saddle. The barrier counts from another minimum of the molecule's, which lies 1.73 eV under the path's start. The molecule rests on another atom than M, and the barrier includes its move from there, where it may split more easily. With the rest of the film held, the reacting atoms have no unstable vibration at the top, so their softest stands in for it, and any rate is rougher. The products' lowest form is 0.53 eV under the path's own end.", "over_the_free_gas_and_the_bare_film_eV": {"before the top": {"r²SCAN+rVV10": 1.38, "r²SCAN": 1.67, "rev-vdW-DF2": 1.39, "PBE0-D3(BJ)": 1.38}, "top": {"r²SCAN+rVV10": 3.33, "r²SCAN": 3.59, "rev-vdW-DF2": 3.4, "PBE0-D3(BJ)": 3.25}, "products": {"r²SCAN+rVV10": 0.31, "r²SCAN": 0.53, "rev-vdW-DF2": 0.37, "PBE0-D3(BJ)": 0.29}}, "barrier_eV": {"r²SCAN+rVV10": 1.95, "r²SCAN": 1.91, "rev-vdW-DF2": 2.0, "PBE0-D3(BJ)": 1.87}, "r²SCAN+rVV10": {"zero-point_energies_to_add_eV": {"before the top": 0.19, "top": 0.2, "products": 0.18}, "bare_film": {"M's_neighbours_Å": "O 1.61, O 1.63, O 1.64, C 1.97", "X's_neighbours_Å": "Si 1.88, Si 1.89, Si 1.95, Si 1.97", "angles_at_X_from_M_degrees": [100, 110, 111], "distances_Å": {"M–X": 1.97}, "Bader_charges": {"M": 3.12, "X": -2.72}, "gap_at_Γ_eV": {"r²SCAN+rVV10": 5.29, "PBE0-D3(BJ)": 6.84}}, "before the top": {"distances_Å": {"M–X": 1.97, "M–Y": 4.88, "Y–H": 1.01, "X–H": 4.59}, "Bader_charges": {"M": 3.12, "X": -2.71, "Y": -1.34, "H": 0.47}, "Y's_neighbours_Å": "H 1.01, H 1.01, H 1.02, Si 2.10", "other_bonds_changed": {"made": {"Si–N(Y)": 1}}, "gap_at_Γ_eV": {"r²SCAN+rVV10": 5.06, "PBE0-D3(BJ)": 6.69}}, "top": {"distances_Å": {"M–X": 2.73, "M–Y": 1.87, "Y–H": 1.01, "X–H": 1.98}, "Bader_charges": {"M": 3.12, "X": -2.65, "Y": -1.43, "H": 0.46}, "gap_at_Γ_eV": {"r²SCAN+rVV10": 4.24, "PBE0-D3(BJ)": 5.72}}, "products": {"distances_Å": {"M–X": 4.21, "M–Y": 1.77, "Y–H": 4.11, "X–H": 1.1}, "Bader_charges": {"M": 3.2, "X": -2.17, "Y": -1.76, "H": 0.08}, "Y's_neighbours_Å": "H 1.02, H 1.03, Si 1.77, Si 1.98", "other_bonds_changed": {"made": {"Si–N(Y)": 1}}, "gap_at_Γ_eV": {"r²SCAN+rVV10": 5.12, "PBE0-D3(BJ)": 6.71}}, "atoms_about_M_at_the_top_Å": "Si(M) 0.00 0.00 0.00; O 0.29 -1.47 0.61; O -1.36 0.53 0.73; O 0.96 1.28 0.36; N(Y) 1.04 -0.45 -1.49; H 1.51 -1.32 -1.27; H(H) 0.46 -0.60 -2.30; H 1.82 0.16 -1.77; C(X) -1.38 0.13 -2.35; Si -1.99 2.01 0.46; Si 1.57 2.25 -0.81; O 2.96 -0.75 0.05; O 0.79 2.00 -2.18; O -2.28 -2.00 -0.85; Si -1.69 -1.67 -2.41; Si -0.31 1.34 -3.20; O -2.95 1.85 -0.80; Si -3.04 0.84 -2.07; C 2.19 -3.16 -1.20; C -0.26 -3.07 -2.96; O 2.03 -1.34 -3.59; Si 1.61 -2.77 -2.92; O 0.56 0.66 -4.39; O -1.07 2.62 -3.81; Si 2.05 0.06 -4.40", "rates": {"25 °C": {"log10_prefactor_per_s": 12.3, "log10_rate_once_there_per_s": -20.6, "log10_rate_at_1_bar_per_s": -55.0, "its_range_over_the_methods": [-59.4, -53.6], "free_energy_of_reaction_eV": 0.96}, "400 °C": {"log10_prefactor_per_s": 12.4, "log10_rate_once_there_per_s": -2.1, "log10_rate_at_1_bar_per_s": -22.2, "its_range_over_the_methods": [-24.2, -21.6], "free_energy_of_reaction_eV": 1.66}, "900 °C": {"log10_prefactor_per_s": 12.4, "log10_rate_once_there_per_s": 4.1, "log10_rate_at_1_bar_per_s": -11.0, "its_range_over_the_methods": [-12.1, -10.7], "free_energy_of_reaction_eV": 2.57}}}}, {"cell": 3, "atoms_M_and_X": [8, 49], "chosen_for": "low products", "outcome": "The path has 3 saddles. The molecule rests on another atom than M, and the barrier includes its move from there, where it may split more easily.", "over_the_free_gas_and_the_bare_film_eV": {"before the top": {"r²SCAN+rVV10": -0.59, "r²SCAN": -0.32, "rev-vdW-DF2": -0.5, "PBE0-D3(BJ)": -0.6}, "top": {"r²SCAN+rVV10": 1.62, "r²SCAN": 1.84, "rev-vdW-DF2": 1.96, "PBE0-D3(BJ)": 1.49}, "products": {"r²SCAN+rVV10": -2.02, "r²SCAN": -1.82, "rev-vdW-DF2": -1.63, "PBE0-D3(BJ)": -2.03}}, "barrier_eV": {"r²SCAN+rVV10": 2.2, "r²SCAN": 2.16, "rev-vdW-DF2": 2.46, "PBE0-D3(BJ)": 2.1}, "r²SCAN+rVV10": {"zero-point_energies_to_add_eV": {"before the top": 0.17, "top": 0.08, "products": 0.11}, "top's_imaginary_wavenumber_with_the_rest_of_the_film_held_per_cm": 394, "each_step's_start,_saddle_and_end_over_the_path's_start,_at_the_search's_settings,_eV": [[0.0, 0.02, -0.69], [-0.69, 0.05, -0.39], [-0.45, 1.57, -2.08]], "bare_film": {"M's_neighbours_Å": "O 1.62, O 1.64, O 1.65, C 1.96", "X's_neighbours_Å": "Si 1.94, Si 1.96, Si 1.97, Si 2.06", "angles_at_X_from_M_degrees": [105, 106, 127], "distances_Å": {"M–X": 1.96}, "Bader_charges": {"M": 3.09, "X": -2.6}, "gap_at_Γ_eV": {"r²SCAN+rVV10": 5.06, "PBE0-D3(BJ)": 6.71}}, "before the top": {"distances_Å": {"M–X": 1.92, "M–Y": 3.05, "Y–H": 1.02, "X–H": 5.89}, "Bader_charges": {"M": 3.1, "X": -2.64, "Y": -1.31, "H": 0.46}, "Y's_neighbours_Å": "H 1.02, H 1.02, H 1.02, Si 2.06", "other_bonds_changed": {"made": {"Si–N(Y)": 1}}, "gap_at_Γ_eV": {"r²SCAN+rVV10": 5.01, "PBE0-D3(BJ)": 6.69}}, "top": {"distances_Å": {"M–X": 3.15, "M–Y": 1.74, "Y–H": 1.16, "X–H": 1.85}, "Bader_charges": {"M": 3.22, "X": -2.57, "Y": -1.56, "H": 0.46}, "gap_at_Γ_eV": {"r²SCAN+rVV10": 3.6, "PBE0-D3(BJ)": 5.19}}, "products": {"distances_Å": {"M–X": 3.79, "M–Y": 1.67, "Y–H": 4.37, "X–H": 1.1}, "Bader_charges": {"M": 3.22, "X": -2.07, "Y": -1.7, "H": 0.06}, "Y's_neighbours_Å": "H 1.01, H 1.01, Si 1.67", "gap_at_Γ_eV": {"r²SCAN+rVV10": 4.72, "PBE0-D3(BJ)": 6.55}}, "atoms_about_M_at_the_top_Å": "Si(M) 0.00 0.00 0.00; O -0.35 -1.53 -0.18; O 1.44 0.11 -0.69; O -0.15 0.32 1.56; N(Y) -0.94 1.24 -0.79; H(H) -0.13 2.03 -0.53; H -1.03 1.16 -1.81; H -1.82 1.56 -0.39; Si 0.43 -2.41 0.98; Si 1.70 0.31 -2.30; O 0.31 -0.13 -2.99; C(X) 1.50 2.76 -0.06; O 1.97 1.83 -2.65; Si 3.21 1.99 0.28; Si 1.52 3.18 -1.83; O -1.58 3.70 -0.50; O 0.04 3.54 -2.48; Si 1.16 4.19 1.08; Si -1.28 4.30 -1.97; O 4.22 3.31 0.19; O 2.56 4.27 -2.38; O 1.10 5.52 0.14", "rates": {"25 °C": {"log10_prefactor_per_s": 14.1, "log10_rate_once_there_per_s": -23.1, "log10_rate_at_1_bar_per_s": -23.9, "its_range_over_the_methods": [-29.7, -21.9], "free_energy_of_reaction_eV": -1.45}, "400 °C": {"log10_prefactor_per_s": 13.1, "log10_rate_once_there_per_s": -3.3, "log10_rate_at_1_bar_per_s": -8.3, "its_range_over_the_methods": [-10.9, -7.4], "free_energy_of_reaction_eV": -0.82}, "900 °C": {"log10_prefactor_per_s": 12.8, "log10_rate_once_there_per_s": 3.4, "log10_rate_at_1_bar_per_s": -2.9, "its_range_over_the_methods": [-4.4, -2.4], "free_energy_of_reaction_eV": -0.02}}}, "doubts": ["Some of these results are doubtful; see the notes after them."], "notes_on_the_results": {"doubts": ["The path's stretches weren't all joined by saddles' own descents, so it may have a further hump."]}}, {"cell": 3, "atoms_M_and_X": [36, 44], "chosen_for": "a low top", "outcome": "The path has one saddle. The products' lowest form is 0.09 eV under the path's own end.", "over_the_free_gas_and_the_bare_film_eV": {"before the top": {"r²SCAN+rVV10": -0.71, "r²SCAN": -0.44, "rev-vdW-DF2": -0.7, "PBE0-D3(BJ)": -0.68}, "top": {"r²SCAN+rVV10": 0.24, "r²SCAN": 0.51, "rev-vdW-DF2": 0.38, "PBE0-D3(BJ)": 0.27}, "products": {"r²SCAN+rVV10": -0.45, "r²SCAN": -0.19, "rev-vdW-DF2": -0.25, "PBE0-D3(BJ)": -0.42}}, "barrier_eV": {"r²SCAN+rVV10": 0.95, "r²SCAN": 0.95, "rev-vdW-DF2": 1.07, "PBE0-D3(BJ)": 0.96}, "r²SCAN+rVV10": {"zero-point_energies_to_add_eV": {"before the top": 0.15, "top": 0.05, "products": 0.14}, "top's_imaginary_wavenumber_with_the_rest_of_the_film_held_per_cm": 911, "bare_film": {"M's_neighbours_Å": "O 1.62, O 1.69, C 1.89, C 2.05", "X's_neighbours_Å": "Si 1.85, Si 1.91, Si 1.92, Si 2.05", "angles_at_X_from_M_degrees": [100, 101, 113], "distances_Å": {"M–X": 2.05}, "Bader_charges": {"M": 2.95, "X": -2.66}, "gap_at_Γ_eV": {"r²SCAN+rVV10": 5.06, "PBE0-D3(BJ)": 6.71}}, "before the top": {"distances_Å": {"M–X": 2.18, "M–Y": 2.05, "Y–H": 1.02, "X–H": 3.44}, "Bader_charges": {"M": 2.94, "X": -2.63, "Y": -1.36, "H": 0.47}, "Y's_neighbours_Å": "H 1.02, H 1.02, H 1.03, Si 2.05", "gap_at_Γ_eV": {"r²SCAN+rVV10": 4.71, "PBE0-D3(BJ)": 6.45}}, "top": {"distances_Å": {"M–X": 3.28, "M–Y": 1.78, "Y–H": 1.24, "X–H": 1.48}, "Bader_charges": {"M": 3.08, "X": -2.59, "Y": -1.54, "H": 0.4}, "gap_at_Γ_eV": {"r²SCAN+rVV10": 4.0, "PBE0-D3(BJ)": 5.59}}, "products": {"distances_Å": {"M–X": 3.4, "M–Y": 1.72, "Y–H": 4.0, "X–H": 1.1}, "Bader_charges": {"M": 3.08, "X": -2.14, "Y": -1.61, "H": 0.06}, "Y's_neighbours_Å": "H 1.01, H 1.02, Si 1.72", "gap_at_Γ_eV": {"r²SCAN+rVV10": 4.8, "PBE0-D3(BJ)": 6.59}}, "atoms_about_M_at_the_top_Å": "Si(M) 0.00 0.00 0.00; O 1.21 -1.02 0.26; O -0.47 0.16 1.58; N(Y) -0.46 -0.56 -1.63; C -0.56 1.80 -0.36; H(H) -1.67 -0.51 -1.35; H -0.28 0.14 -2.35; H -0.14 -1.48 -1.94; Si -1.15 1.65 1.41; O -1.46 -2.39 -0.09; Si 1.06 2.62 -0.47; O 1.73 2.12 0.95; Si 1.52 -2.57 -0.05; C(X) -3.10 -0.41 -0.99; Si -1.88 2.42 -1.53; O 1.15 -2.89 -1.61; Si -3.08 -2.07 -0.32; Si -3.67 0.88 0.20; O -2.08 1.42 -2.83; Si -3.10 0.10 -2.74; O -3.77 -2.00 1.21; O -2.44 -1.09 -3.73; O -5.18 0.67 0.79", "rates": {"25 °C": {"log10_prefactor_per_s": 14.3, "log10_rate_once_there_per_s": -1.8, "log10_rate_at_1_bar_per_s": -1.8, "its_range_over_the_methods": [-4.6, -1.8], "free_energy_of_reaction_eV": 0.16}, "400 °C": {"log10_prefactor_per_s": 13.2, "log10_rate_once_there_per_s": 6.1, "log10_rate_at_1_bar_per_s": 2.2, "its_range_over_the_methods": [0.2, 2.2], "free_energy_of_reaction_eV": 0.81}, "900 °C": {"log10_prefactor_per_s": 12.9, "log10_rate_once_there_per_s": 8.8, "log10_rate_at_1_bar_per_s": 3.2, "its_range_over_the_methods": [2.1, 3.2], "free_energy_of_reaction_eV": 1.65}}}}], "run_times": ["r²SCAN+rVV10 relaxation of the film alone, in VASP, 3 runs (116 atoms): 166 to 203 s each on 16 vCPUs (Intel Xeon).", "a search for the reaction's paths with the learned potential PET-MAD and D3(BJ), 3 runs (120 atoms): 6,731 to 8,222 s each on 8 vCPUs (AMD EPYC).", "r²SCAN+rVV10 search for the saddle and its two sides, in VASP, with the learned potential PET-MAD choosing the steps, 6 runs (120 atoms): 1,739 to 10,651 s each on 16 vCPUs (AMD EPYC, Intel Xeon).", "r²SCAN+rVV10 relaxation of the products, in VASP, with the learned potential PET-MAD choosing the steps, 6 runs (120 atoms): 193 to 429 s each on 16 vCPUs (AMD EPYC, Intel Xeon).", "single points in r²SCAN+rVV10, then rev-vdW-DF2, then r²SCAN, then PBE0-D3(BJ), in VASP, 22 runs (4 to 120 atoms): 165 to 2,057 s each on 16 vCPUs (AMD EPYC, Intel Xeon).", "r²SCAN+rVV10 vibrations of the reacting atoms, by finite differences, in VASP, 24 runs (116 to 120 atoms): 534 to 2,885 s each on 16 vCPUs (AMD EPYC, Intel Xeon).", "r²SCAN+rVV10 single points with no spin, opposed spins and as a triplet, in VASP, 12 runs (120 atoms): 486 to 1,739 s each on 16 vCPUs (AMD EPYC, Intel Xeon).", "r²SCAN+rVV10 relaxation of the film once the gas is taken out, in VASP, with the learned potential PET-MAD choosing the steps, 6 runs (116 atoms): 245 to 442 s each on 16 vCPUs (AMD EPYC, Intel Xeon).", "r²SCAN+rVV10 relaxation and vibrations of the free gas, in VASP (4 atoms): 650 s on 16 vCPUs (Intel Xeon)."]}